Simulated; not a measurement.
{"formula": "Y6RhPt5", "space_group": "Immm", "property": "orbital make-up of the electronic states", "method": {"name": "r²SCAN, with Löwdin's projections of the states", "program": "our DFT code", "known_error": "In our tests on 61 crystals, our DFT code and VASP agreed within 0.05 eV on a centre and 1 point on a share nine times in ten, but another choice of orbitals often changes a share by 10 to 60% of itself, and typically moves a centre by 0.1 eV, or by 0.3 for an early metal's d and 0.7 for a metal's p."}, "notes": ["Our DFT code projects the states on free atoms' orbitals, made orthogonal by Löwdin's method, and our own script averages over energy, so counts and shares are approximate.", "A shell's centre is the mean energy of the middle 80% of its filled states, over all its element's atoms, and its marks are the means around their 10% and 90% points. Its count includes its share of the bonds, so a formally empty shell has one too.", "Energies are from the Fermi level, and states are counted down to −12 eV, or −17 for Y 4d. A shell may have gaps between its marks, so its centre is a mean and needn't be a level. Weight in a distant band can pull a mark far out, and the centre too.", "Densities of states are of both spins, and are converged to about 5%, except beside narrow peaks and in dips. Those at the Fermi level are averaged over about 0.1 eV, so beside a steep edge they take in its tail.", "The rest of the states lies in shells that aren't named, such as most elements' outer s, or in no orbital, as between the atoms. Most metals' empty p shells aren't projected on, so their neighbours' counts and shares take in part of that weight.", "The d shell of Y is wide enough to take in part of the neighbours' states, so its weight in the filled states and at the Fermi level can be too high.", "These states are calculated without spin–orbit coupling, which would split Pt 5d."], "structure": {"cell": {"a": 4.909, "b": 6.941, "c": 14.76}, "sites": [["Y", "4g", 0, 0.2494, 0], ["Y", "8l", 0, 0.2506, 0.334], ["Rh", "2b", 0, 0.5, 0.5], ["Pt", "2c", 0.5, 0.5, 0], ["Pt", "4i", 0, 0, 0.1619], ["Pt", "4j", 0.5, 0, 0.3308]], "relaxed_in": "r²SCAN", "starting_structure": "a calculated one from the Alexandria database"}, "values": {"filled_shells": {"Y 4d": {"electrons_per_atom": 2.0, "centre_eV": -3.01, "lower_mark_eV": -4.9, "upper_mark_eV": -0.5}, "Rh 4d": {"electrons_per_atom": 8.5, "centre_eV": -2.28, "lower_mark_eV": -3.6, "upper_mark_eV": -1.3}, "Pt 5d": {"electrons_per_atom": 9.0, "centre_eV": -3.54, "lower_mark_eV": -4.5, "upper_mark_eV": -2.2}}, "states_at_the_fermi_level_per_eV_per_atom": 0.45, "mean_states_per_eV_per_atom_in_ranges_from_the_fermi_level": {"−1.5 to 0 eV": 0.42, "−0.3 to 0 eV": 0.45, "0 to 0.3 eV": 0.51, "0 to 1.5 eV": 0.71}, "shares_at_the_fermi_level_percent": {"Y 4d": 49, "Pt 5d": 17, "Rh 4d": 7, "the rest": 27}, "states_at_the_fermi_level_per_eV_per_atom_of_its_element": {"Y 4d": 0.44, "Rh 4d": 0.37, "Pt 5d": 0.18}}, "ground_state": {"method": "r²SCAN", "program": "our DFT code", "energy_above_hull_meV_per_atom": 62, "magnetic_order": "none"}, "notes_on_the_results": {"notes": ["Within 1.5 eV of the Fermi level the density of states, per eV and atom and averaged over about 0.1 eV, is highest (1.13) at the upper end of that range. Within 1.5 eV of the Fermi level it is lowest (0.32) at −1.00 eV."]}, "run_times": {"this_property": ["Our DFT code, r²SCAN single point with density of states (12 atoms, 8×8×8 k-mesh, 14×14×14 k-mesh for the density of states): 53 s on 16 vCPUs (Intel Xeon)."]}}